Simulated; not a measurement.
{"property": "binding of a point defect to a dislocation", "host": "C", "host_structure": "diamond-cubic", "dislocation": "perfect 60° dislocation", "burgers_vector": "1/2⟨110⟩, 2.52 Å long", "line": "⟨110⟩", "glide_plane": "{111}", "form": "glide set, with a 5/7 ring and its core atoms paired along the line (rings as seen along the line)", "defect": "S in place of C", "series": ["Substitutes for C, and its vacancy, at the perfect 60° dislocation (glide set) in diamond, by defect", "S in place of C at the dislocations of diamond, by dislocation", "Substitutional S at the perfect 60° dislocation (glide set) in diamond-cubic elements, by host"], "definition": "The defect's energy in the perfect crystal less that at its best place found at the core, each over the same cell without it, so that a positive value means attraction. The defect is defined by the atoms added and removed, and may take any shape. The main value has the Fermi level at the middle of each method's own gap, and on each side the charge that HSE06 makes stable there, among those found. The cores' own bands keep their filling.", "cell": "A periodic cell of 576 atoms, 10.1 Å long along the line, has two straight dislocations of opposite sign. Each lies 12 Å from the nearest other, and the cell was strained to cancel its mean stress, except along the line. They were begun undissociated, and the cell is too small for widely split partials. One dislocation takes the defect.", "method": "Plane-wave PAW DFT in our DFT code, at 0 K, with no vibrations or spin–orbit coupling. Every run has a cutoff of 330 eV (the middle of its fade, and below the program's default for many elements) and Gaussian smearing of 0.01 eV. r²SCAN relaxed the structures, at its own lattice. The values in HSE06 and a dielectric-dependent r²SCAN hybrid (17.3% exact exchange, which is 1/ε∞ in r²SCAN) are single points on those. Each supercell's energy follows our DFT code's search for lower electronic states, magnetic ones included. The reference is a perfect supercell of 576 atoms with the same length along the line. Forces are under 0.02 eV/Å, at the k-point (¼, ¼, ¼). Charged cells have Kumagai and Oba's correction, with r²SCAN's static permittivity (a mean of 5.8), and the two cells are aligned by the potential at the atoms farthest from the cores. A charge counts only where our own test finds its carriers bound to the defect, and not spread through the cell or along a core. A carrier that only a hybrid's own relaxation would trap is missed.", "search": "At the core the learned potential PET-MAD made 79 relaxations, from unlike sites and from random leaps. At each charge of the main search another learned potential relaxed 59 starts. DFT relaxed 14 structures: the lowest of those and some sites picked for their strain or bonding, and at other charges its own lowest. The perfect crystal was searched likewise, with 11 in DFT.", "known_errors": "This kind of calculation missed its small check against measurements. In Si, r²SCAN binds neutral O 44% and neutral B 90% more strongly than measured, and neutral Au 53% more weakly, though measurements average over sites. A weaker check of sites, mostly against images of nitride alloys, passed with 9 of 10: in eight cases in GaN, AlN and diamond (four from one experiment) r²SCAN puts the solute on the observed side of the core, as its size alone would, and in GaN it picks the dislocation that gathers more Al, but not the one that gathers more Mg. Binding energies in other hosts, and the charge levels, are unchecked. In 15 repeats, a cell with 1.8 times the atoms changed r²SCAN's binding by 0.025 eV (3%) on average, and by up to 0.08 eV (20%) for a charged dopant in GaAs. In 5, a longer line changed it by 0.016 eV (1%) on average. In 29 random cases, two searches from different seeds, one twice as wide and neither with exchanges of atoms, gave main values within 0.05 eV in 25. For a vacancy and an interstitial in SiC they differed by 0.6 and 0.7 eV (19 and 66%). In 6 cases the energy at some charge differed by over 0.1 eV, so the other charges and the levels are less sure. On 67 bindings in 14 semiconductors, r²SCAN in VASP differed by 0.024 eV (2%) on average, and at most by 0.18 eV (43%), for Cu in InP. That leaves out five in which VASP ended in another spin state, and those in which it gave no value. In 58 tests of r²SCAN, PBEsol and RPBE on small cells, these settings gave forces within 0.5% of those at 600 eV with the default cores.", "charge": {"at_the_core": 0, "in_the_perfect_crystal": 1}, "binding_energy_eV": {"r²SCAN": 5.61, "HSE06": 5.43, "dielectric-dependent r²SCAN hybrid": 5.52}, "agreement": "All find attraction. They span 0.18 eV, or 3% of their mean size.", "by_charge": {"+2": {"r²SCAN at the core": "3 C at 1.71–1.84 Å, 0.0 μB, and metastable, as freeing carriers to a band gains 0.07 eV", "r²SCAN in the perfect crystal": "4 C at 1.70 Å, 0.0 μB"}, "+1": {"r²SCAN at the core": "3 C at 1.72–1.86 Å, 1.0 μB", "r²SCAN in the perfect crystal": "4 C at 1.69–1.81 Å, 1.0 μB", "binding_eV": {"r²SCAN": 4.8, "HSE06": 4.76}}, "0": {"r²SCAN at the core": "4 C at 1.77–1.99 Å, 0.0 μB", "r²SCAN in the perfect crystal": "4 C at 1.72–1.74 Å, 0.0 μB", "binding_eV": {"r²SCAN": 6.61, "HSE06": 6.45}}, "−1": {"r²SCAN at the core": "4 C at 1.78–2.06 Å, 1.0 μB", "r²SCAN in the perfect crystal": "4 C at 1.71–1.81 Å, 1.0 μB", "binding_eV": {"r²SCAN": 8.04, "HSE06": 8.11}}, "−2": {"r²SCAN at the core": "4 C at 1.79–2.09 Å, 0.0 μB, but not stable while the clean core is neutral, so the core itself may hold these carriers", "r²SCAN in the perfect crystal": "leaves electrons in a band"}}, "charge_levels": {"about": "Transitions between the charges that count, in eV above the perfect crystal's valence edge, so with no shallow, hydrogen-like ones. HSE06 has only the charges that r²SCAN makes stable, or nearly so, in or near its gap, at the core or in the crystal. The core's are given only within the window in which the clean core stays neutral, as judged by the clean array's bands and by opening a bond to trap two carriers. Here it's narrowed by a deeper trap, which separate runs found by relaxing a guest's charged form without the guest.", "r²SCAN": {"crystal's_gap": 4.38, "in_the_perfect_crystal": {"+2/+1": 1.86, "+1/0": 3.19}, "window": [0.06, 3.38], "at_the_core": {"+1/0": 1.38, "0/−1": 2.98}, "binding_eV_with_the_Fermi_level_at_the_window's_ends": [3.0, 7.01]}, "HSE06": {"crystal's_gap": 5.29, "in_the_perfect_crystal": {"+2/+1": 2.43, "+1/0": 3.66, "0/−1": 5.24}, "window": [0.05, 4.2], "at_the_core": {"+2/+1": 0.42, "+1/0": 1.97, "0/−1": 3.57}, "binding_eV_with_the_Fermi_level_at_the_window's_ends": [2.74, 7.07]}}, "by_place": {"about": "r²SCAN's binding at each unlike place that it relaxed, with the charge 0 there and in the perfect crystal.", "columns": ["x from the core's middle (Å)", "y", "the clean site's volume (% over the crystal's)", "nearest atoms", "binding (eV)"], "rows": [[-0.4, -1.4, 23.7, "4 C at 1.77–1.99 Å", 6.61], [-0.4, -1.5, 22.0, "4 C at 1.77–1.99 Å", 6.43], [1.0, -1.0, 16.9, "4 C at 1.78–1.98 Å", 5.53], [-1.2, 2.8, -11.4, "5 C at 1.64–1.83 Å", 2.05], [6.8, -5.4, -0.2, "4 C at 1.72–1.74 Å", 0.7, "between the dislocations"]]}, "structures_in_r²SCAN": {"about": "Of the main states. Atoms are given in Å from the guest, with z along the line, and at the core y normal to {111}. The crystal's nearest neighbours are 1.54 Å apart. A Löwdin charge depends on its basis, and suits only a comparison of the two places.", "clean_core": {"period_ang": 5.03, "in_5.03_ang_of_line": {"rings_of_3_4_5_or_7_atoms": {"5": 5, "7": 6}, "atoms_without_their_four_usual_neighbours": {}}, "shortest_and_longest_bonds_ang": {"C–C": [1.45, 1.84]}, "least_and_greatest_bond_angle_deg": [93, 139]}, "at_the_core": {"ang_from_the_core's_middle": 1.5, "side": "away from the extra half-plane (stretched)", "clean_site's_Voronoi_volume_percent_over_the_crystal's": 23.7, "clean_site's_neighbours": {"C": 4}, "electron's_potential_energy_at_the_clean_site_over_the_far_atoms'_eV": -0.64, "nearest_atoms": "4 C at 1.77–1.99 Å", "ang_off_its_site": 0.31, "host_atoms_that_moved_over_0.3_bonds": 0, "Lowdin_charge_e": 0.88, "moment_added_to_the_cell_muB": 0.0, "atoms": ["S 0.00 0.00 0.00", "C -1.05 0.28 1.40", "C -1.24 0.25 -1.36", "C -0.04 -1.91 0.15", "C 1.92 0.27 0.44", "C -0.37 -0.28 -2.45", "C -1.30 1.79 1.29", "C 2.43 -0.32 -0.87", "C -1.40 1.81 -1.36", "C -0.16 -0.24 2.67", "C 0.70 -2.40 -1.06", "C 2.01 1.79 0.41", "C 1.77 0.29 -2.11"]}, "in_the_perfect_crystal": {"nearest_atoms": "4 C at 1.69–1.81 Å", "ang_off_its_site": 0.15, "host_atoms_that_moved_over_0.3_bonds": 0, "Lowdin_charge_e": 1.29, "moment_added_to_the_cell_muB": 1.0, "guest's_Hirshfeld_moment_muB": 0.34, "charge_correction_eV": 0.2, "atoms": ["S 0.00 0.00 0.00", "C -1.55 -0.64 0.15", "C 0.08 1.68 0.15", "C 0.91 -0.64 -1.27", "C 0.86 -0.61 1.48", "C 0.08 -0.06 -2.44", "C -2.16 -0.06 -1.15", "C -0.66 2.05 -1.15", "C -1.42 -2.15 0.13", "C 1.55 2.05 0.13", "C -2.16 -0.06 1.41", "C -0.67 2.05 1.41", "C 0.82 -2.15 -1.16", "C 2.30 -0.06 -1.16", "C 0.07 -0.05 2.66", "C 0.81 -2.13 1.39", "C 2.28 -0.05 1.39"]}}, "run_times": ["r²SCAN relaxation of the host alone in the dipole's cell, with a search for lower electronic states, in our DFT code (576 atoms): 324 s on 8 vCPUs (AMD EPYC).", "a search of a defect's sites and shapes, with the learned potential PET-MAD, 2 runs (576 atoms): 457 to 497 s each on 16 vCPUs (AMD EPYC).", "r²SCAN relaxation of the defect in the dipole's cell, with a search for lower electronic states, in our DFT code, 14 runs (576 atoms): 15 to 92 s each on one H100.", "relaxations with a learned potential, and not DFT, 10 runs (576 atoms): 6 to 26 s each on one shared H100.", "HSE06 single point of the defect in the dipole's cell, with a search for lower electronic states, in our DFT code, 5 runs (576 atoms): 24 to 28 s each on one H100.", "HSE06 single point of the host alone in the dipole's cell, with a search for lower electronic states, in our DFT code (576 atoms): 25 s on one H200.", "r²SCAN relaxation of carriers that the clean core traps, in the dipole's cell, with a search for lower electronic states, in our DFT code, 2 runs (576 atoms): 323 to 1,879 s each on 8 vCPUs (AMD EPYC).", "dielectric-dependent r²SCAN hybrid single point of the defect in the dipole's cell, with a search for lower electronic states, in our DFT code (576 atoms): 65 s on one H100.", "dielectric-dependent r²SCAN hybrid single point of the host alone in the dipole's cell, with a search for lower electronic states, in our DFT code (576 atoms): 32 s on one H200.", "r²SCAN relaxation of the host alone in the perfect supercell, with a search for lower electronic states, in our DFT code (576 atoms): 261 s on 8 vCPUs (AMD EPYC).", "r²SCAN relaxation of the defect in the perfect supercell, with a search for lower electronic states, in our DFT code, 11 runs (576 atoms): 14 to 47 s each on one H100.", "HSE06 single point of the defect in the perfect supercell, with a search for lower electronic states, in our DFT code, 4 runs (576 atoms): 22 to 26 s each on one H100.", "HSE06 single point of the host alone in the perfect supercell, with a search for lower electronic states, in our DFT code (576 atoms): 25 s on one H200.", "dielectric-dependent r²SCAN hybrid single point of the defect in the perfect supercell, with a search for lower electronic states, in our DFT code (576 atoms): 30 s on one H100.", "dielectric-dependent r²SCAN hybrid single point of the host alone in the perfect supercell, with a search for lower electronic states, in our DFT code (576 atoms): 42 s on one H200."]}